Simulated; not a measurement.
{"formula": "Ru4PdGa5", "space_group": "P4/mmm", "property": "optical response and colour of a metal", "method": {"name": "r²SCAN", "program": "dft", "known_error": "In our tests on 21 metals, its reflectance near 633 nm missed the measured one by 4 percentage points in the median, but by 19 to 28 in copper, TiN and AuAl₂, and in an earlier test by 38 in VN."}, "notes": ["The spectrum is that of independent particles, without local fields or spin–orbit coupling. The free electrons' damping isn't calculated, but taken as 0.1 eV. The transitions between bands are smeared by 0.1 eV, and their lifetimes, which would smooth peaks and dips, are left out.", "A reflectance is a flat surface's at normal incidence, and the colour is that of its mirror reflection in daylight. They and ε are means over polarisations. The film is free-standing and has that mean ε, and the sunlight is AM1.5G. The sphere is far smaller than the wavelength, and a value for a range is a mean over photon energy. The dip is the lowest clear local minimum from 390 to 750 nm, and its place is only rough.", "These are the figures of the magnetic order that is given, and can change much with that order. The plasma energy and colour can be far off if the moments are false.", "The lowest plasmon is taken as the first energy at which ε₁ rises through zero with an ε₂ under 2, or under 5 if that zero is sharp. The strongest peak of energy loss can lie far higher. Over 8 eV ε₁ often grazes zero, so the plasmon can be many eV wide, and another zero could have counted. Its energy hasn't been tested against measurement."], "caution": "The crystal's structure or ground state is in some doubt; see the notes after the results.", "values": {"unscreened_plasma_energy_of_free_electrons_eV": 5.72, "least_unscreened_plasma_energy_over_polarisations_eV": 4.12, "polarisation_of_plasmon_and_onset": "across c", "lowest_plasmon_eV": 19.55, "interband_onset_eV": null, "reflectance_percent": {"450 nm": 44, "550 nm": 39, "633 nm": 36, "650 nm": 37}, "permittivity_at_633_nm": {"ε1": 2.4, "ε2": 9.0}, "dip_in_reflectance": {"wavelength_nm": 630, "reflectance_percent": 36}, "interband_ε2": {"0.5 eV": 50, "0.75 eV": 23, "1 eV": 18, "1.25 eV": 11, "1.5 eV": 8.2, "2 eV": 9.0, "3 eV": 11, "5 eV": 5.9}, "colour_CIELAB": {"L*": 69, "a*": -1, "b*": -5, "C*": 5}, "sunlight_absorbed_by_an_opaque_piece_percent": 42, "daylight_through_a_10_nm_film_percent": 37, "width_of_hyperbolic_range_eV": 0.0, "absorption_of_a_small_sphere_in_water_um2_per_um3": {"400 to 700 nm": 17, "700 to 1350 nm": 9.4}, "mean_interband_ε2_from_800_to_2500_nm": 18}, "structure": {"cell": {"a": 3.022, "c": 14.947}, "sites": [["Ru", "2g", 0, 0, 0.2001], ["Ru", "2g", 0, 0, 0.4007], ["Pd", "1a", 0, 0, 0], ["Ga", "1d", 0.5, 0.5, 0.5], ["Ga", "2h", 0.5, 0.5, 0.1083], ["Ga", "2h", 0.5, 0.5, 0.3022]], "relaxed_in": "r²SCAN", "starting_structure": "a calculated one from the Alexandria database"}, "ground_state": {"method": "r²SCAN", "program": "dft", "energy_above_hull_meV_per_atom": 23, "magnetic_order": "ferromagnetic", "kind_of_order_is_decided_in_this_method": false}, "notes_on_the_results": {"notes": ["The free electrons' plasma energy is 5.72 eV (6.4 across c and 4.1 along c). The plasmon is given for light polarised across c, where the crystal conducts best. That polarisation's ε₁ first rises through zero at 1.86 eV, but with an ε₂ of 8.0 that is too damped to count as a plasmon. The lowest zero that is sharp, or has little loss, is the plasmon at 19.55 eV.", "Up to 8 eV, the mean ε₂ of the transitions between bands has local peaks of 14 at 2.6 eV and 10 at 7.2 eV. For light polarised across c, the ε₂ of the transitions between bands is already over 1 at 0.3 eV, the lowest energy that is looked at, so no onset is given. A clear window, in which it stays under 1 just above the plasmon, is looked for only where the plasmon lies under 5 eV.", "Between 0.5 and 5 eV, a small sphere of it in water absorbs with its most prominent peak at 4.68 eV, where its cross-section for each volume is 55 μm² per μm³ and ε is −1.1 + 7.0i for the polarisation that absorbs most. The sphere's plasmon needs ε₁ near −3.5 and a small ε₂.", "From 4.33 eV to 4.86 eV, ε₁ is negative for one polarisation and positive for another, and that is the widest of several such stretches. But to count as hyperbolic it has to be larger in size than ε₂ in both, and no such range is 0.05 eV wide. Within that stretch it comes nearest at 4.65 eV, where ε is 1.1 + 6.5i across c and −1.3 + 7.2i along c.", "The remaining notes are on the crystal's structure and ground state.", "The magnetic order is undecided, since the lowest states are too close to rank with confidence. DFT often gives a metal weak moments that the real one lacks, so this one's may not be real."]}, "run_times": {"this_property": ["r²SCAN single point with independent-particle optics (10 atoms, 676 k-points, 338-point k-mesh for the optics, 144 bands, k·p interpolation between the k-points, spin-polarised): 66 s on 16 vCPUs (AMD EPYC)."]}}